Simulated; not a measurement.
{"formula": "Zr3Co8Ga", "space_group": "R3m", "property": "plasma frequency and Fermi velocity", "method": {"name": "r²SCAN", "program": "The DFT code and BoltzTraP2 26.3.1", "known_error": "In our tests on 28 metals, its plasma frequencies missed the measured ones by 13% in the median and were mostly too high, most of all in the magnets Fe and FeSn, at 1.7 and 2.6 times the measured."}, "notes": ["BoltzTraP2 interpolated the bands from 396 irreducible k-points. The sums over the Fermi surface are at 300 K, without spin–orbit coupling. The plasma frequency is Drude's, unscreened. All electrons are taken to have one mean free path λ, which isn't calculated. Correlations that make electrons heavier are left out.", "These are the figures of the magnetic order that is given, and can change much with that order.", "The remaining notes are on the crystal's structure and ground state.", "r²SCAN puts the magnetic metals Cr, Fe and Co too low in energy beside many of their compounds, so one that has been made can seem unstable, most of all where that element is among its competing phases.", "r²SCAN can give a metal moments that are too large, or that the real one lacks, and can choose the wrong order."], "structure": {"cell": {"a": 4.856, "c": 23.798}, "sites": [["Zr", "3a", 0, 0, 0], ["Zr", "3a", 0, 0, 0.1276], ["Zr", "3a", 0, 0, 0.5108], ["Co", "3a", 0, 0, 0.3172], ["Co", "3a", 0, 0, 0.8169], ["Co", "9b", 0.1665, 0.8335, 0.3998], ["Co", "9b", 0.1657, 0.8343, 0.9002], ["Ga", "3a", 0, 0, 0.6334]], "relaxed_in": "r²SCAN", "starting_structure": "a calculated one, made by putting other elements into a structure from the Materials Project or the Crystallography Open Database and relaxing it with the learned potential PET-OMat"}, "values": {"plasma_frequency_eV": 2.47, "rms_fermi_velocity_1e5_m_per_s": 1.76, "resistivity_times_mean_free_path_1e-16_ohm_m2": 17.7, "lowest_plasma_frequency_eV": 2.43, "highest_plasma_frequency_eV": 2.55, "resistivity_times_mean_free_path_along_best_axis_1e-16_ohm_m2": 17.6, "resistivity_times_mean_free_path_along_worst_axis_1e-16_ohm_m2": 18.0, "spin_polarisation_of_current_percent": 49}, "ground_state": {"method": "r²SCAN", "program": "dft", "energy_above_hull_meV_per_atom": 64, "magnetic_order": "ferromagnetic"}, "notes_on_the_results": {"notes": ["The plasma frequency is 2.43 eV in the ab plane and 2.55 along c, with a root mean square of 2.47.", "The resistivity times λ is 17.6 × 10⁻¹⁶ Ω m² in the ab plane and 18.0 along c, with a harmonic mean of 17.7.", "The mean plasma frequency is 2.14 eV for the majority spin and 1.25 eV for the minority spin, which add in squares. In these sums the two spins have 0.23 and 0.79 states per eV and atom, with root-mean-square velocities of 3.18 and 1.01 × 10⁵ m/s. With one relaxation time, the current's spin polarisation is 49%, in favour of the majority spin."]}, "run_times": {"this_property": ["r²SCAN single point with band energies, 5 runs (12 atoms, 784 k-points, spin-polarised): from 43 s (bands at 58 k-points) to 86 s (bands at 320 k-points) on 16 vCPUs (AMD EPYC), summing to 5.8 min.", "BoltzTraP2, band interpolation and Boltzmann transport, 3 runs (12 atoms, 20 bands): from 7 s (58 irreducible k-points) to 8 s (396 irreducible k-points) on 4 vCPUs (AMD EPYC), summing to 23 s.", "Together these used 94 vCPU-minutes."]}}